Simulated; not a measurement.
{"material": "amorphous Hf₃₈La₃₁Zr₂₂Ta₉ oxide", "family": "amorphous high-κ oxides", "design": {"base": "Hf", "second": "La", "second_percent": 31, "third": "Zr", "third_percent": 22, "fourth": "Ta", "fourth_percent": 9, "nitrogen": 0}, "nominal_atomic_percent": {"Hf": 13.15, "La": 10.73, "O": 65.4, "Ta": 3.11, "Zr": 7.61}, "method": "One cell of this glass, which learned potentials quenched from the melt and DFT then relaxed. One cell's values scatter about the glass's. Springs kept the hot anions from pairing. So fast a quench leaves more disorder than a real glass has, and the composition may really crystallise or unmix. VASP then calculated the cells in r²SCAN+rVV10 at one k-point, without spin. A cell counts as relaxed if no force is over 0.15 eV/Å. A learned potential proposes how the ions follow a strain or a field, and directions in which it slides are pinned. That can leave one cell's modulus a fifth too high. The moduli are Voigt's averages, an upper bound. Neighbours are counted within 1.32 times the cation's usual distance to its three nearest anions, and their means are over the cations. The mean bond length averages each kind of bond's median. The formation energy is from the elements' crystals and molecules, whose runs had their own cutoff and k-meshes, with no correction. The electrons' responses are plain r²SCAN's. The spectrum is of independent electrons on a finer mesh, with the empty bands raised by HSE06's shift. Tauc's line is fitted where α is 30,000 to 200,000 per cm, and no gap is given where it ends well below the cells' lowest transitions. The index is at 633 nm, from ε∞ in a finite field, with that spectrum's dispersion.", "check_against_measurements": {"summary": "Against measurements on dense films and bulk glasses of oxides and oxynitrides, this method's mean error, and its root-mean-square error in a change, were: density 1% low and 5% (45 cases); Young's modulus 18% low and 21% (29 cases); index 1% high and 3% (34 cases); dielectric constant κ 3% low and 37% (76 cases); Tauc gap 13% low and 23% (31 cases, and 1 with no value). Over amorphous materials of all sorts, they were 1% high and 2% for 50 bond lengths, and 1% high and 13% for 53 coordination numbers. No formation energy or thermal conductivity was compared.", "properties": {"density": {"bar": "met", "least_change_taken_as_resolved": "12%"}, "Young's modulus": {"bar": "missed, with an error in a change of 21% (23% among films), against a bar of 11% and 64% for predicting no change", "least_change_taken_as_resolved": "26%"}, "refractive index": {"bar": "missed, with an error in a change of 4.1% among films, against a bar of 3.5% and 19% for predicting no change", "least_change_taken_as_resolved": "7%"}, "dielectric constant κ": {"bar": "missed, with an error in a change of 37% (45% among films), against a bar of 15% and 90% for predicting no change", "least_change_taken_as_resolved": "57%"}, "Tauc gap": {"bar": "missed, with an error in a change of 23%, against a bar of 9% and 39% for predicting no change", "least_change_taken_as_resolved": "26%"}, "mean bond length": {"bar": "missed, with an error in a change of 2.7% among films, against a bar of 2% and 22% for predicting no change", "least_change_taken_as_resolved": "4%"}, "mean coordination number": {"bar": "missed, with an error in a change of 13% (15% among films), against a bar of 10% and 69% for predicting no change", "least_change_taken_as_resolved": "17%"}}}, "known_limit": "In the comparison with measurements, five of nine films with much La or Zr had a calculated κ of 1.6 to 1.8 times the measured one, though two of LaLuO₃ had a third too little. So a rise in κ that comes from adding either may not be real.", "atoms_in_the_cell": {"Hf": 13, "La": 11, "O": 66, "Ta": 3, "Zr": 8}, "density_g_per_cm3": 7.304, "youngs_modulus_gpa": 113.034, "mean_coordination": 6.4, "mean_bond_length_angstrom": 2.225, "formation_energy_ev_per_atom": -3.672, "static_dielectric_constant": 20.923, "refractive_index": 2.08, "tauc_gap_ev": 5.123, "bulk_modulus_gpa": 110.479, "shear_modulus_gpa": 42.511, "electronic_dielectric_constant": 4.192, "hse06_gap_between_levels_at_gamma_ev": 4.719, "failures": [], "structure_from_the_learned_potential": {"cubic_cell_side_angstrom": 11.227, "positions_angstrom": {"Hf": [[1.485, 9.46, 10.534], [6.006, 9.904, 3.54], [6.799, 0.934, 10.904], [7.954, 5.401, 7.323], [3.238, 4.008, 6.808], [0.083, 0.856, 0.902], [8.63, 3.059, 5.303], [1.889, 5.403, 4.252], [2.69, 10.857, 2.643], [1.214, 1.35, 7.975], [3.905, 0.476, 5.654], [1.428, 6.667, 0.994], [0.443, 8.194, 4.068]], "La": [[3.439, 1.435, 10.419], [8.896, 8.352, 5.804], [5.094, 8.613, 0.645], [7.466, 4.811, 11.029], [9.123, 8.579, 1.428], [4.851, 9.624, 8.425], [3.981, 6.249, 9.228], [6.627, 5.632, 4.024], [1.483, 8.164, 7.218], [9.938, 4.526, 2.43], [5.505, 2.039, 2.702]], "O": [[0.493, 6.29, 5.5], [6.902, 4.007, 6.057], [10.248, 1.906, 4.574], [5.356, 10.751, 10.594], [5.753, 0.557, 4.578], [7.536, 3.659, 8.683], [1.39, 9.426, 2.924], [5.386, 7.951, 9.781], [2.913, 5.853, 2.349], [3.154, 1.286, 3.883], [10.46, 0.77, 8.124], [3.653, 2.843, 1.064], [7.272, 6.734, 6.036], [4.376, 2.448, 6.179], [2.06, 11.158, 9.085], [2.117, 5.552, 7.711], [0.584, 6.545, 2.842], [8.411, 10.136, 7.48], [0.189, 8.012, 11.221], [9.913, 2.121, 1.661], [5.109, 4.345, 2.704], [1.032, 0.939, 2.678], [5.481, 0.444, 7.195], [8.022, 10.563, 4.321], [7.892, 1.716, 6.853], [6.519, 2.652, 0.582], [9.713, 3.557, 10.35], [9.51, 3.95, 7.036], [3.341, 9.877, 6.598], [7.7, 2.387, 3.667], [7.864, 6.31, 9.091], [1.091, 3.8, 3.312], [2.111, 10.962, 0.622], [9.709, 8.074, 3.648], [5.135, 5.619, 0.152], [10.853, 8.952, 8.662], [2.473, 7.669, 4.846], [5.615, 1.874, 9.447], [7.8, 5.276, 2.085], [0.167, 3.179, 8.386], [1.321, 3.763, 5.859], [5.278, 7.85, 3.887], [8.693, 9.131, 10.161], [6.031, 9.414, 5.765], [10.945, 10.773, 10.555], [9.718, 6.575, 7.287], [4.697, 10.697, 2.055], [7.27, 0.385, 1.703], [6.917, 8.834, 2.095], [3.616, 5.056, 5.138], [10.034, 10.722, 1.894], [8.469, 0.805, 9.77], [1.812, 1.027, 6.104], [9.106, 6.6, 0.116], [4.288, 7.516, 7.05], [1.053, 2.21, 10.915], [9.008, 4.819, 4.544], [11.201, 5.794, 9.167], [2.728, 8.216, 0.545], [2.715, 2.603, 8.453], [4.855, 4.414, 7.991], [2.466, 5.212, 11.002], [2.62, 8.523, 9.169], [0.104, 5.126, 0.696], [11.189, 9.069, 5.782], [3.875, 10.022, 4.248]], "Ta": [[3.953, 4.679, 1.269], [9.619, 10.392, 9.093], [4.175, 8.355, 5.378]], "Zr": [[0.093, 5.091, 7.159], [9.678, 7.184, 9.572], [9.327, 2.549, 8.688], [8.853, 0.805, 2.86], [7.163, 11.167, 6.142], [1.063, 2.105, 4.365], [0.551, 4.088, 10.322], [5.97, 2.655, 7.626]]}}, "structure_relaxed_by_dft": {"cubic_cell_side_angstrom": 11.199, "positions_angstrom": {"Hf": [[1.474, 9.436, 10.502], [6.013, 9.889, 3.516], [6.786, 0.913, 10.892], [7.929, 5.394, 7.309], [3.233, 4.017, 6.781], [0.092, 0.853, 0.899], [8.612, 3.054, 5.292], [1.888, 5.405, 4.236], [2.689, 10.834, 2.634], [1.213, 1.337, 7.965], [3.887, 0.484, 5.641], [1.41, 6.642, 0.994], [0.44, 8.182, 4.062]], "La": [[3.444, 1.416, 10.383], [8.873, 8.34, 5.801], [5.061, 8.603, 0.647], [7.441, 4.791, 10.996], [9.101, 8.538, 1.429], [4.842, 9.589, 8.397], [3.954, 6.239, 9.219], [6.591, 5.614, 4.024], [1.494, 8.151, 7.198], [9.901, 4.53, 2.429], [5.488, 2.032, 2.696]], "O": [[0.492, 6.298, 5.491], [6.886, 4.001, 6.04], [10.213, 1.889, 4.555], [5.33, 10.722, 10.56], [5.739, 0.553, 4.568], [7.518, 3.658, 8.661], [1.386, 9.401, 2.896], [5.399, 7.928, 9.763], [2.891, 5.834, 2.344], [3.15, 1.298, 3.871], [10.433, 0.753, 8.096], [3.631, 2.805, 1.068], [7.238, 6.733, 6.038], [4.361, 2.456, 6.15], [2.063, 11.1, 9.054], [2.108, 5.536, 7.702], [0.563, 6.527, 2.836], [8.367, 10.113, 7.483], [0.173, 7.977, 11.173], [9.903, 2.122, 1.658], [5.07, 4.323, 2.714], [1.031, 0.928, 2.678], [5.455, 0.455, 7.173], [8.004, 10.539, 4.317], [7.881, 1.717, 6.841], [6.504, 2.642, 0.574], [9.682, 3.529, 10.325], [9.487, 3.936, 7.02], [3.323, 9.843, 6.568], [7.681, 2.406, 3.647], [7.84, 6.3, 9.081], [1.097, 3.79, 3.293], [2.107, 10.932, 0.618], [9.671, 8.062, 3.653], [5.124, 5.581, 0.151], [10.835, 8.93, 8.641], [2.464, 7.646, 4.795], [5.616, 1.866, 9.43], [7.758, 5.276, 2.095], [0.172, 3.16, 8.348], [1.332, 3.774, 5.834], [5.276, 7.826, 3.847], [8.673, 9.094, 10.148], [6.009, 9.389, 5.743], [10.918, 10.745, 10.53], [9.689, 6.562, 7.278], [4.692, 10.684, 2.047], [7.243, 0.382, 1.715], [6.906, 8.812, 2.063], [3.623, 5.082, 5.124], [10.012, 10.698, 1.885], [8.454, 0.789, 9.768], [1.814, 1.029, 6.092], [9.093, 6.56, 0.134], [4.261, 7.489, 7.027], [1.051, 2.18, 10.85], [9.014, 4.824, 4.561], [11.173, 5.769, 9.145], [2.709, 8.195, 0.549], [2.721, 2.586, 8.423], [4.843, 4.417, 7.977], [2.459, 5.184, 10.97], [2.631, 8.485, 9.155], [0.107, 5.106, 0.698], [11.172, 9.08, 5.762], [3.864, 10.0, 4.233]], "Ta": [[3.924, 4.649, 1.261], [9.591, 10.369, 9.072], [4.17, 8.329, 5.346]], "Zr": [[0.089, 5.082, 7.131], [9.664, 7.167, 9.558], [9.302, 2.533, 8.652], [8.854, 0.812, 2.868], [7.139, 11.145, 6.129], [1.071, 2.1, 4.348], [0.547, 4.065, 10.289], [5.943, 2.656, 7.614]]}}, "run_times": ["melt and quench on the learned potential PET-MAD-S 1.6 (with VASP's single points, to correct its pressure), 6 runs (98 to 104 atoms): 8,244 to 11,027 s each on 4 vCPUs (AMD EPYC).", "r²SCAN+rVV10 relaxation in VASP, 6 runs (98 to 104 atoms): 496 to 4,114 s each on 16 vCPUs (AMD EPYC).", "r²SCAN response to a field in VASP, 4 runs (98 to 101 atoms): 1,655 to 4,829 s each on 16 vCPUs (AMD EPYC, Intel Xeon).", "r²SCAN+rVV10 force constants in VASP, 4 runs (98 to 101 atoms): 764 to 1,169 s each on 16 vCPUs (AMD EPYC, Intel Xeon).", "r²SCAN+rVV10 elastic constants in VASP, 6 runs (98 to 104 atoms): 1,792 to 3,880 s each on 16 vCPUs (AMD EPYC).", "HSE06 levels in VASP, 4 runs (98 to 101 atoms): 226 to 486 s each on 16 vCPUs (AMD EPYC, Intel Xeon).", "r²SCAN optical spectrum in VASP, 4 runs (98 to 101 atoms): 1,035 to 1,663 s each on 16 vCPUs (AMD EPYC)."]}